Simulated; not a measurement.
{"formula": "KBiO2", "space_group": "C2/c", "property": "electric field gradients and quadrupole couplings", "method": {"name": "r²SCAN", "program": "dft", "known_error": "In our tests on 74 crystals, 83 quadrupole couplings of various elements lay typically 10% from the measured ones, and within 25% four times in five, though small ones can be far off."}, "notes": ["The gradients are for atoms at rest. Vzz is the tensor's principal value of largest size. A coupling is the size of eQVzz/h, for the isotope's tabulated quadrupole moment Q (Stone, IAEA, INDC(NDS)-0833, 2021, and for Bi arXiv:2503.19488). The gradients are calculated with harder PAW data than usual, which can change the gradients at elements other than Bi by about a tenth.", "Spin–orbit coupling is left out, which can move the gradients at and beside Bi. In our tests it moved some heavy elements' by next to nothing, and Bi's in Bi₂Se₃ by over half."], "caution": "Some of these results are doubtful; see the notes after them.", "values": {"sites": {"K": {"Vzz_1e21_V_per_m2": -2.38, "asymmetry": 0.47, "isotope": "39K", "quadrupole_coupling_size_MHz": 3.47, "highest_NQR_line_MHz": 1.79}, "Bi": {"Vzz_1e21_V_per_m2": -63.6, "asymmetry": 0.86, "Vzz_axis": "along b", "isotope": "209Bi", "quadrupole_coupling_size_MHz": 649, "highest_NQR_line_MHz": 101}, "O": {"Vzz_1e21_V_per_m2": 7.68, "asymmetry": 0.43, "isotope": "17O", "quadrupole_coupling_size_MHz": 4.75, "highest_NQR_line_MHz": 1.38}}}, "structure": {"cell": {"a": 7.855, "b": 7.963, "c": 6.602, "beta": 132.21}, "sites": [["K", "4e", 0, 0.1195, 0.25], ["Bi", "4e", 0, 0.6449, 0.25], ["O", "8f", 0.2167, 0.1854, 0.7768]], "relaxed_in": "r²SCAN", "starting_structure": "a measured one from the Crystallography Open Database"}, "ground_state": {"method": "r²SCAN", "program": "dft", "energy_above_hull_meV_per_atom": 0, "magnetic_order": "none"}, "notes_on_the_results": {"notes": ["By Löwdin's projections, Bi's p orbital along the axis of Vzz holds 0.81 electrons, and the two across it 0.56 each on average. These counts move charge from anions to cations, so they compare only between sites with like neighbours, and to about 0.03 electron. In our tests such counts followed large changes of a gradient, but not always those of about 10%.", "Where the asymmetry is near 1, Vzz's sign and axis say little.", "The remaining notes are on the crystal's structure and ground state.", "Its cell's c ends 11% longer than in the measured structure from which it began, which is beyond the usual error.", "Without spin–orbit coupling, a wide gap in r²SCAN of an oxide of Bi is typically within about 10% of the measured edge of absorption."]}, "run_times": {"this_property": ["r²SCAN single point with electric field gradients (8 atoms, 252 k-points, 800 eV cutoff): 19 s on 4 vCPUs (AMD EPYC).", "r²SCAN single point (8 atoms, 252 k-points): 8 s on 4 vCPUs (AMD EPYC).", "Together these used 1.8 vCPU-minutes."]}}